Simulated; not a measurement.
{"formula": "Sr2FeVO6", "space_group": "P4/mmm", "property": "altermagnetism and spin splitting", "method": {"name": "r²SCAN+U (U = 2.5 eV on Fe and 1 eV on V)", "program": "dft", "known_error": "Its classing of a given order agreed with a second analysis for all 137 antiferromagnets in our tests, so it is as sure as the calculated order and structure."}, "notes": ["These values belong to the calculated collinear order, which may well not be the real one, and another order would have others.", "In the calculated order, spins are opposed in all of the Fe–Fe pairs at 3.86 Å and in none at 5.46 Å. The real crystal's pattern can be another.", "The remaining notes are on the crystal's structure and ground state.", "r²SCAN+U can choose the wrong magnetic order, or give one to a crystal that really has none."], "caution": "The crystal's structure or ground state is in some doubt; see the notes after the results.", "structure": {"cell": {"a": 3.863, "c": 7.803}, "sites": [["Sr", "2g", 0, 0, 0.2381], ["Fe", "1c", 0.5, 0.5, 0], ["V", "1d", 0.5, 0.5, 0.5], ["O", "2e", 0, 0.5, 0.5], ["O", "2f", 0, 0.5, 0], ["O", "2h", 0.5, 0.5, 0.2679]], "relaxed_in": "r²SCAN+U (U = 2.5 eV on Fe and 1 eV on V)", "starting_structure": "a calculated one from the Alexandria database"}, "values": {"is_altermagnet": false, "largest_spin_moment_within_a_sphere_μB": 3.8}, "ground_state": {"method": "r²SCAN+U", "program": "dft", "energy_above_hull_meV_per_atom": 96, "magnetic_order": "antiferromagnetic"}, "notes_on_the_results": {"notes": ["It isn't an altermagnet, since a translation takes one spin's atoms to the other's, which makes the two spins' bands the same at every k-point. None of the orders that were searched is one.", "The remaining notes are on the crystal's structure and ground state.", "The crystal comes out as a metal with its U, which suits insulators: a U favours moments, and an order of charges or orbitals that would open a gap can be missed."]}}